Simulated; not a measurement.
{"formula": "Cu5GaSe6", "space_group": "Fmm2", "property": "electric field gradients and quadrupole couplings", "method": {"name": "r²SCAN", "program": "dft", "known_error": "In our tests on 74 crystals, 83 quadrupole couplings of various elements lay typically 10% from the measured ones, and within 25% four times in five, though small ones can be far off."}, "caution": "Some of these results are doubtful; see the notes after them.", "structure": {"cell": {"a": 7.746, "b": 23.212, "c": 11.042}, "sites": [["Cu", "4a", 0, 0, 0], ["Cu", "4a", 0, 0, 0.4997], ["Cu", "8b", 0.25, 0.25, 0.2416], ["Cu", "8c", 0, 0.1652, 0.4907], ["Cu", "16e", 0.2442, 0.0826, 0.2454], ["Ga", "8c", 0, 0.1663, 0.9924], ["Se", "8c", 0, 0.0811, 0.8667], ["Se", "8c", 0, 0.0812, 0.371], ["Se", "8c", 0, 0.2482, 0.3661], ["Se", "8d", 0.2509, 0, 0.6205], ["Se", "16e", 0.2459, 0.1657, 0.6201]], "relaxed_in": "r²SCAN", "starting_structure": "a guess, made by putting other elements into another crystal's structure, and relaxing or resizing it with learned potentials"}, "values": {"sites": null}, "ground_state": {"method": "r²SCAN", "program": "dft", "energy_above_hull_meV_per_atom": 3, "magnetic_order": "none"}, "notes_on_the_results": {"notes": ["The gradients are for atoms at rest. Vzz is the tensor's principal value of largest size, in 10²¹ V/m², and η its asymmetry. C_Q is the size of eQVzz/h, for ⁶³Cu, which has spin 3/2 and Q = −220 mb (Stone, IAEA, INDC(NDS)-0833, 2021). A site's number counts its element's sites in the structure's order. None is given as a value, since a gradient at Cu didn't settle.", "At Cu1, Vzz = +1.27 along a and η = 0.64, so ⁶³Cu has C_Q = 6.73 MHz and its NQR line at 3.59 MHz. A coarser mesh of k-points changes it by 23%.", "The gradient at Cu2 didn't settle, since its Vzz of about +0.62 changes by 0.35 on a coarser mesh of k-points.", "The gradient at Cu3 didn't settle, since its Vzz of about −0.44 changes by 0.11 on a coarser mesh of k-points.", "At Cu4, Vzz = +0.90 towards a neighbouring Se and η = 0.14, so ⁶³Cu has C_Q = 4.77 MHz and its NQR line at 2.39 MHz.", "At Cu5, Vzz = −1.25 at 81° to its shortest bond (to Se) and η = 0.92, so ⁶³Cu has C_Q = 6.67 MHz and its NQR line at 3.78 MHz. A coarser mesh of k-points changes it by 6%.", "By Löwdin's projections, Cu1's d orbitals hold 9.65 electrons, and dxy + dx²−y² − (dxz + dyz)/2 − dz² is +0.05, with z along the axis of Vzz; Cu4's d orbitals hold 9.67 electrons, and dxy + dx²−y² − (dxz + dyz)/2 − dz² is +0.02, with z along the axis of Vzz; Cu5's d orbitals hold 9.65 electrons, and dxy + dx²−y² − (dxz + dyz)/2 − dz² is −0.03, with z along the axis of Vzz. These counts move charge from anions to cations, so they compare only between sites with like neighbours, and to about 0.03 electron. A positive imbalance makes Vzz more positive, but uneven p orbitals, which aren't counted, often outweigh it.", "Vzz at other sites: Ga −0.37, Se1 +10.2, Se2 +0.78, Se3 +10.5, Se4 −1.65, Se5 +9.85. Vzz at Se2 and Se4 is unsure, since it changes much with the k-points.", "At another element's site that isn't called unsure, a coarser mesh of k-points may change the gradient by up to a quarter, or by 0.04 × 10²¹ V/m² where it is small."]}, "run_times": {"this_property": ["r²SCAN single point with electric field gradients, 2 runs (24 atoms): 97 s (189 k-points) and 2.0 min (384 k-points) on 16 vCPUs (Intel Xeon).", "r²SCAN single point (24 atoms, 189 k-points): 80 s on 16 vCPUs (Intel Xeon).", "Together these used 79 vCPU-minutes."]}}